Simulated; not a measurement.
{"formula": "NaEuAs2O7", "space_group": "C2", "property": "refractive index and optical absorption", "method": {"name": "r²SCAN by independent particles, moved to HSE06's gap, without excitons, local fields, phonons or spin–orbit coupling", "program": "dft", "known_error": "We have no test on magnets, and in our tests on 54 other crystals with direct gaps over 1.2 eV, it missed the refractive index measured below the gap by 3% on average."}, "notes": ["Spin–orbit coupling, which is left out, splits a partly filled f shell, and may change the gap and this spectrum markedly.", "The onsets share the error of HSE06's gap. We have no test on trivalent europium, whose empty 4f level may set the gap, and in our tests on three chalcogenides of divalent europium, whose gaps start from 4f levels, HSE06 was 1 to 1.5 eV narrower than the measured gap.", "Coordinates of k are in the reciprocal axes of the conventional cell.", "The remaining notes are on the crystal's structure and ground state.", "r²SCAN puts Eu's filled 4f levels too high, which narrows the gap of a compound of divalent Eu or closes it, and its volume can be 5% too small. It also binds trivalent Eu too weakly, by about 0.6 eV for each Eu atom beyond its usual error, in our test against measurement.", "Beside the open 4f shell of trivalent Ce, Eu or Yb, the gap in r²SCAN usually opens at the 4f levels, and was 4 to 8 times too narrow in our tests on five oxides.", "r²SCAN can choose the wrong magnetic order, or give one to a crystal that really has none."], "caution": "Some of these results are doubtful; see the notes after them.", "structure": {"cell": {"a": 7.144, "b": 9.36, "c": 5.017, "beta": 102.62}, "sites": [["Na", "2a", 0, 0, 0], ["Eu", "2a", 0, 0.6159, 0], ["As", "4c", 0.213, 0.2902, 0.4159], ["O", "2b", 0, 0.2305, 0.5], ["O", "4c", 0.1281, 0.8036, 0.2871], ["O", "4c", 0.1828, 0.4452, 0.2497], ["O", "4c", 0.2519, 0.1539, 0.219]], "relaxed_in": "r²SCAN", "starting_structure": "a calculated one from the Alexandria database"}, "values": {"refractive_index_at_long_wavelengths": 1.65, "electronic_permittivity": 2.73, "refractive_index_at_589_nm": 1.67, "refractive_index_at_589_nm_by_polarisation": {"at 21° from a": 1.65, "at 34° from c": 1.68, "along b": 1.69}, "birefringence_at_long_wavelengths": 0.035, "birefringence_at_589_nm": 0.039, "abbe_number": 41, "onset_of_direct_absorption_at_1_per_μm_eV": 3.85, "onset_above_band_gap_eV": 0.0, "onset_of_direct_absorption_at_10_per_μm_eV": 4.02, "direct_absorption_at_589_nm_per_μm": 0, "efficiency_of_an_ideal_solar_cell_0.5_μm_thick_by_direct_absorption_percent": 0.2}, "ground_state": {"method": "r²SCAN", "program": "dft", "energy_above_hull_meV_per_atom": 27, "magnetic_order": "ferromagnetic", "kind_of_order_is_decided_in_this_method": false}, "notes_on_the_results": {"notes": ["Every transition is moved up by 3.12 eV, which makes the least direct gap 3.85 eV, as in HSE06. That is also its band gap.", "The transition across r²SCAN's least direct gap, at the zone-boundary point k = (0, 0, 0.5), is forbidden or nearly so: its Kane energy 2|p|²/m is under 0.01 eV. No transition at that point up to 3.0 eV higher has a mean Kane energy of 1 eV.", "The polarisations' onsets lie close together: their spread, from where one reaches 1 per μm to where all do, is 0.04 eV.", "Up to 11 eV, the mean ε₂, smoothed by 0.1 eV, has peaks of 0.66 at 4.0 eV, 0.55 at 4.8 eV and 2.9 at 10.4 eV.", "The shift exceeds the gap that it corrects, so the strength of the absorption near the edge is uncertain. Where that absorption is strong, the index is uncertain too, even at long wavelengths. In a magnet one shift for all transitions is crude, and those within an ion's own shell, which colour many such crystals, are missing. r²SCAN misplaces the f levels of Eu, so the transitions from or to them are unreliable.", "The remaining notes are on the crystal's structure and ground state.", "Its Eu has a moment of about 6 μB, which marks it as trivalent, or nearly so. The real trivalent ion has no moment in its ground state, since its orbital moment, which is left out here, cancels its spin. r²SCAN also puts its one empty majority-spin 4f level at or just above the Fermi level, which closes any real gap or makes it far too narrow.", "The magnetic order is undecided, since the lowest states are too close to rank with confidence.", "The gap depends on the order: in r²SCAN and on the same k-points, another state, with opposed spins and no net moment, has a gap that is 0.08 eV wider."]}, "run_times": {"this_property": ["HSE06 single point with band energies (11 atoms, 48 k-points, bands at 5 k-points, spin-polarised): 63 s on 16 vCPUs (Intel Xeon).", "r²SCAN single point with independent-particle optics (11 atoms, 288 k-points, 99 bands, k·p interpolation between the k-points, spin-polarised): 86 s on 16 vCPUs (Intel Xeon).", "r²SCAN single point with independent-particle optics (11 atoms, 288 k-points, 1 k-point for the optics, 27 empty bands, spin-polarised): 83 s on 16 vCPUs (Intel Xeon).", "Together these used 62 vCPU-minutes."]}}